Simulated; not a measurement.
{"formula": "FeNbSe3", "space_group": "P2_1/m", "property": "altermagnetism and spin splitting", "method": {"name": "r²SCAN+rVV10", "program": "dft", "known_error": "Its classing of a given order agreed with a second analysis for all 137 antiferromagnets in our tests, so it is as sure as the calculated order and structure."}, "notes": ["In the calculated order, spins are opposed in all of the Fe–Fe pairs at 2.81 Å and in none at 3.52 Å. The real crystal's pattern can be another.", "The remaining notes are on the crystal's structure and ground state.", "r²SCAN+rVV10 can give a metal moments that are too large, or that the real one lacks, and can choose the wrong order."], "caution": "The crystal's structure or ground state is in some doubt; see the notes after the results.", "values": {"is_altermagnet": false, "largest_spin_moment_within_a_sphere_μB": 2.81}, "structure": {"cell": {"a": 6.983, "b": 3.519, "c": 9.914, "beta": 115.68}, "sites": [["Fe", "2e", 0.042, 0.25, 0.4057], ["Nb", "2e", 0.9627, 0.25, 0.8142], ["Se", "2e", 0.22, 0.25, 0.6778], ["Se", "2e", 0.3219, 0.25, 0.3345], ["Se", "2e", 0.7746, 0.25, 0.9981]], "relaxed_in": "r²SCAN+rVV10", "starting_structure": "a calculated one, made by putting other elements into a structure from the Materials Project or the Crystallography Open Database and relaxing it with the learned potential PET-OMat"}, "ground_state": {"method": "r²SCAN+rVV10", "program": "dft", "energy_above_hull_meV_per_atom": 35, "magnetic_order": "antiferromagnetic"}, "notes_on_the_results": {"notes": ["It isn't an altermagnet, since a translation takes one spin's atoms to the other's, which makes the two spins' bands the same at every k-point. None of the orders that were searched is one.", "The remaining notes are on the crystal's structure and ground state.", "The ground state's bands, in r²SCAN+rVV10, touch or overlap only slightly, and that functional can close a real gap."]}}